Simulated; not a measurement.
{"film": "amorphous InGaZnO₄ (cooled at 270 K/ps)", "defect": "one added H", "method": "Plane-wave PAW DFT in VASP 6.6.1, with the potentials In_d, Ga_d_GW, Zn, O and H, at 450 eV, in a periodic amorphous cell of about 72 metal atoms, made self-consistent at the one k-point (¼, ¼, ¼). Each run begins with a rough one in PBEsol, which in a charged cell gives a BRMIX warning, as it starts from neutral atoms. Every run is a single point at a structure that r²SCAN relaxed in our DFT code, in a cell that a learned potential had quenched. A defect's structure is a minimum from a search about one site. It needn't be the lowest there, nor its charge the stable one. The cell has one defect for about 100 O, and a uniform background cancels any charge. Its O are matched to the perfect film's by the least movement, which also names any vacant site, and a distance from the defect is from the nearest of that site and its H. r²SCAN and LAK are meta-GGAs, and HSE06 is a screened hybrid. A shift is a core electron's binding energy, as XPS sees it, less its element's mean in the perfect cell. An initial-state shift has no hole, and is that of the depth of r²SCAN's 1s level, for the metals too. A shift with the hole comes from the cost in total energy of taking an electron from one atom's O 1s, In 3d, Ga 2p or Zn 2p shell and out of the cell, while the valence electrons relax, without spin, and the atoms and the other core electrons are held. That cost less the 1s level's depth is set against its mean over eight O, or two atoms of that metal, drawn at random from the perfect cell, and the difference is added to the initial-state shift. A defect's cell is aligned with the perfect one on the levels of the half of the atoms that lie furthest from the defect. The atoms described are any hydroxyl's O, the nearest metal to any H on metal and, where electrons are trapped, the nearby metal or pair of metals whose spheres gain most s electrons in r²SCAN. Beside an H, those must also match the metals that hold the electrons in our DFT code. If that leaves no O or no metal, the most changed one is added, which is that within 4 Å whose 1s level the defect moves most, up or down. In, Ga and Zn count as bonded to O within 2.65, 2.35 and 2.5 Å, and to H within 2.45, 2.2 and 2.25, and H to O within 1.3.", "film's_making": "The film is modelled by 8 cubic, periodic and stoichiometric cells of 168 atoms, with no surface and no hydrogen of their own. A learned potential cooled each from a melt, at 270 K/ps from 1,900 to 700 K, at no pressure. r²SCAN relaxed the cells to zero pressure, though a cube keeps a shear stress of about 1 GPa, and aged them: it put a vacancy (neutral, and +2) or a proton at each O, or a hydride beside each metal atom, relaxed, undid that and relaxed again, and kept any form that was over 0.04 eV lower with no O–O or metal–metal bond. A wider search can still find lower ones. A sputtered or ALD film isn't made so, and its structure may differ.", "known_errors": "An initial-state shift can have the wrong sign beside a defect: in our first 450 or so defects, r²SCAN's hole added 0.4 to 1.0 eV at a hydroxyl, and took 0.3 to 1.0 eV from a metal with trapped electrons, 0.2 ± 0.1 from a hydride's metal and 0.1 ± 0.2 from an O beside a vacancy. Beside a charged defect that was alone, with no free carriers, the shifts would be roughly 0.2 eV higher for each positive charge and lower for each negative one, which can be 100% of them, and that isn't added. The few drawn atoms leave the zero of the shifts with a hole unsure by about 0.04 eV, or 8% of a shift of 0.5 eV. In five defects' cells, a cutoff of 600 eV or four k-points moved r²SCAN's shifts by at most 0.01 eV, or 2% of their mean size. Between gases, such shifts were within about 5% of those of PySCF with all electrons, though each metal had only two or three gases. No larger cell was tried, and no second code has repeated a film.", "lab_check": "Against hydroxyls' measured O 1s shifts in eight crystalline hydroxides and oxyhydroxides, r²SCAN's were 14% (0.16 eV) off on average, mostly too small, which passes our bar of 25%. LAK's and HSE06's were 12% off. In amorphous InGaZnO₄, ZnGa₂O₄ and ZnAl₂O₄, seven separations of O 1s from a metal's line, less the same in that metal's own oxide, were 92% (0.23 eV) off in r²SCAN, which misses that bar, though the sources themselves scatter by 0.1 to 0.3 eV. The shifts of metal–metal bonds in GaSe and InSe had the right sign and were 33% too small, but are too few for a test. No shift at a vacancy or a hydride was checked.", "series": "XPS shifts: added H atoms in amorphous InGaZnO₄ (cooled at 270 K/ps)", "cell": {"name": "cell 5, site 122", "atoms_with_no_defect": "In24 Ga24 Zn24 O96", "side_Å": 12.91, "film's_density_g/cm³": 5.75}, "charge": "+1", "hydrogen_is": "a hydroxyl", "atoms_within_4_Å_of_the_defect_or_described_below,_by_their_numbers_in_this_cell,_xyz_in_Å": "H 168: 0.00 0.00 0.00; O 132: -0.88 -0.39 -0.19; O 149: 1.57 0.88 0.68; Zn 64: -0.30 -2.40 -0.33; Zn 61: 0.40 2.50 0.72; In 15: -2.13 0.20 1.61; Ga 31: 2.80 0.73 -0.73; In 0: -1.22 -0.65 -2.67; O 122: 1.96 0.32 -2.29; O 131: 0.34 -2.06 -2.27; O 130: 0.96 -2.77 1.06; O 92: -1.09 2.26 1.88; O 80: -0.60 -0.03 3.21; Zn 53: 2.60 -1.88 1.01; Ga 33: 2.53 1.02 2.28; O 147: -2.80 -1.78 1.45; O 106: -2.01 1.25 -2.76; O 154: 3.53 -1.02 -0.56; O 134: 0.84 3.55 -0.75; In 20: 2.43 -1.80 -2.31; O 163: -3.32 -1.24 -1.75; O 77: -3.84 1.03 -0.05; O 138: 3.00 -0.72 2.52", "about_this_form": ["The film doesn't go back once this defect is undone, so its changes include a lasting rearrangement."], "atoms": [{"line": "O 1s of atom 132", "is": "a hydroxyl's O", "neighbours_(and_how_many_O_each_metal_has)": "Zn at 2.09 Å (4 O), In at 2.28 Å (6 O), In at 2.52 Å (6 O); H at 0.977 Å", "from_the_defect_Å": 0.98, "in_the_perfect_film": "Zn at 2.01 Å (4 O), Zn at 2.05 Å (4 O), Zn at 2.05 Å (4 O), In at 2.19 Å (6 O)", "moved_from_there_Å": 0.45, "initial-state_shift_in_r²SCAN_eV": 0.36, "of_which_the_change_from_the_perfect_film_eV": 0.58, "shift_with_the_hole_eV": {"r²SCAN": 0.84, "LAK": 0.97, "HSE06": 0.84}}, {"line": "Zn 2p of atom 61", "is": "the most changed metal within 4 Å", "neighbours": "O at 1.86, 1.90 and 2.00 Å; nearest metal Ga at 3.03 Å", "from_the_defect_Å": 2.63, "in_the_perfect_film": "O at 1.95, 1.99, 2.05 and 2.05 Å; nearest metal In at 3.06 Å", "moved_from_there_Å": 0.98, "initial-state_shift_in_r²SCAN_eV": 0.53, "of_which_the_change_from_the_perfect_film_eV": 0.7, "shift_with_the_hole_eV": {"r²SCAN": 0.41, "LAK": 0.41, "HSE06": 0.41}}], "other_atoms_within_4_Å": {"columns": "the atom (and its neighbours), its distance from the defect in Å, its initial-state shift in r²SCAN, and the change in that from the perfect film, in eV", "rows": ["O 149 (Ga2Zn) 1.92 0.24 0.40", "Zn 64 (4 O) 2.44 -0.09 -0.02", "In 15 (6 O) 2.68 0.13 0.31", "Ga 31 (4 O) 2.98 -0.06 0.04", "In 0 (6 O, was 4 O) 3.00 -0.40 -0.14", "O 122 (InGa2) 3.03 0.34 -0.04", "O 131 (In2Zn2, was In2Zn) 3.08 -0.14 0.21", "O 130 (Zn3) 3.12 -0.41 0.10", "O 92 (In2Zn2) 3.13 0.21 0.30", "O 80 (In2Ga) 3.27 -0.32 0.07", "Zn 53 (4 O) 3.37 0.07 0.12", "Ga 33 (4 O) 3.56 0.14 0.21", "O 147 (In2Zn, was In2Zn2) 3.62 -0.75 -0.33", "O 106 (In2Zn) 3.64 -0.65 -0.43", "O 154 (In2GaZn) 3.72 0.53 -0.07", "O 134 (In2Zn) 3.73 -0.48 0.07", "In 20 (5 O) 3.81 0.32 -0.04", "O 163 (In2GaZn, was InGaZn) 3.95 -0.30 -0.04", "O 77 (InGaZn2) 3.98 0.38 -0.04", "O 138 (InGaZn) 3.99 0.20 0.23"]}, "initial-state_shifts_in_r²SCAN_of_the_cell's_95_O_other_than_a_hydroxyl's": {"mean_change_from_the_perfect_film_of_the_13_within_4_Å_eV": 0.03, "greatest_eV": {"here": 0.99, "at_the_same_sites_in_the_perfect_film": 0.98}, "number_over_+0.8_eV": {"here": 1, "at_the_same_sites_in_the_perfect_film": 1}}, "rough_addition_to_the_shifts_beside_the_defect_if_it_were_alone,_with_no_background_or_free_carriers,_as_a_point_charge_in_the_film's_calculated_static_permittivity_eV": 0.21, "mean_seconds_for_one_hole_on_16_vCPUs,_with_the_last_two_starting_from_r²SCAN's_orbitals": {"the start in PBEsol": 244, "r²SCAN": 468, "LAK": 576, "HSE06": 2820}, "run_times": ["r²SCAN ground state, with core levels and field gradients, in VASP, 2 runs (168 to 169 atoms): 610 to 804 s each on 16 vCPUs (AMD EPYC, Intel Xeon).", "single points with a core hole in r²SCAN, then LAK, then HSE06, in VASP, 2 runs (169 atoms): 3,499 to 4,722 s each on 16 vCPUs (AMD EPYC).", "LAK ground state, with core levels and field gradients, in VASP (169 atoms): 729 s on 16 vCPUs (Intel Xeon).", "HSE06 ground state, with core levels and field gradients, in VASP (169 atoms): 3,049 s on 16 vCPUs (Intel Xeon)."]}